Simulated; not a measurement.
{"formula": "CrMn3Pt12", "space_group": "P4/mmm", "property": "electric field gradients and quadrupole couplings", "method": {"name": "r²SCAN", "program": "dft", "known_error": "These runs use the DFT code's usual PAW data, as the ground state did."}, "notes": ["The gradients are for atoms at rest. Vzz is the tensor's principal value of largest size. A coupling is the size of eQVzz/h, for the isotope's tabulated quadrupole moment Q (Stone, IAEA, INDC(NDS)-0833, 2021). A site's number counts its element's sites in the structure's order.", "Spin–orbit coupling is left out, which can move the gradients at and beside Pt. In our tests it moved some heavy elements' by next to nothing, and Bi's in Bi₂Se₃ by over half.", "The gradients are those of the magnetic state, whose order, uneven filling of the orbitals or slight distortion can give a site a gradient or an asymmetry that the structure's symmetry forbids. Where it makes a site's atoms differ, the largest is given. An NQR line leaves out the hyperfine field of that order, which would split it.", "The remaining notes are on the crystal's structure and ground state.", "r²SCAN puts the magnetic metals Cr, Fe and Co too low in energy beside many of their compounds, so one that has been made can seem unstable, most of all where that element is among its competing phases.", "r²SCAN can give a metal moments that are too large, or that the real one lacks, and can choose the wrong order."], "caution": "Some of these results are doubtful; see the notes after them.", "structure": {"cell": {"a": 3.907, "c": 15.606}, "sites": [["Cr", "1a", 0, 0, 0], ["Mn", "1b", 0, 0, 0.5], ["Mn", "2g", 0, 0, 0.2498], ["Pt", "1c", 0.5, 0.5, 0], ["Pt", "1d", 0.5, 0.5, 0.5], ["Pt", "2h", 0.5, 0.5, 0.2493], ["Pt", "4i", 0, 0.5, 0.1234], ["Pt", "4i", 0, 0.5, 0.3747]], "relaxed_in": "r²SCAN", "starting_structure": "a calculated one from the Alexandria database"}, "values": {"sites": {"Cr": {"Vzz_1e21_V_per_m2": 2.14, "asymmetry": 0.0, "isotope": "53Cr", "quadrupole_coupling_size_MHz": 7.77, "highest_NQR_line_MHz": 3.89}, "Mn1": {"Vzz_1e21_V_per_m2": -0.08, "asymmetry": 0.0, "isotope": "55Mn", "quadrupole_coupling_size_MHz": 0.633, "highest_NQR_line_MHz": 0.19}, "Mn2": {"Vzz_1e21_V_per_m2": 0.22, "asymmetry": 0.0, "isotope": "55Mn", "quadrupole_coupling_size_MHz": 1.78, "highest_NQR_line_MHz": 0.533}, "Pt1": {"Vzz_1e21_V_per_m2": -3.78, "asymmetry": 0.0, "Vzz_axis": "along c"}, "Pt2": {"Vzz_1e21_V_per_m2": -2.6, "asymmetry": 0.0, "Vzz_axis": "along c"}, "Pt3": {"Vzz_1e21_V_per_m2": -2.28, "asymmetry": 0.0, "Vzz_axis": "along c"}, "Pt4": {"Vzz_1e21_V_per_m2": -3.62, "asymmetry": 0.37, "Vzz_axis": "at right angles to c"}, "Pt5": {"Vzz_1e21_V_per_m2": -2.89, "asymmetry": 0.0, "Vzz_axis": "at right angles to c"}}}, "ground_state": {"method": "r²SCAN", "program": "dft", "energy_above_hull_meV_per_atom": 2, "magnetic_order": "ferromagnetic"}, "notes_on_the_results": {"notes": ["At Pt1, a coarser mesh of k-points changes the gradient by 6%.", "At Pt2, a coarser mesh of k-points changes the gradient by 6%.", "At Pt4, a coarser mesh of k-points changes the gradient by 5%.", "By Löwdin's projections in the DFT code, Pt1's d orbitals hold 8.95 electrons, and dxy + dx²−y² − (dxz + dyz)/2 − dz² is +0.06, with z along the axis of Vzz; Pt4's d orbitals hold 8.97 electrons, and dxy + dx²−y² − (dxz + dyz)/2 − dz² is +0.07, with z along the axis of Vzz; Pt5's d orbitals hold 9.01 electrons, and dxy + dx²−y² − (dxz + dyz)/2 − dz² is +0.10, with z along the axis of Vzz. These counts move charge from anions to cations, so they compare only between sites with like neighbours, and to about 0.03 electron. A positive imbalance makes Vzz more positive, but uneven p orbitals, which aren't counted, often outweigh it.", "The gradient at Pt1, Pt2, Pt3, Pt4 and Pt5 is what is left of large parts that cancel.", "At Cr, Mn1 and Mn2, a coarser mesh of k-points may change the gradient by up to a quarter, or by 0.04 × 10²¹ V/m² where it is small.", "We haven't compared a gradient at Pt1, Pt2, Pt3, Pt4 and Pt5 with measurement, so the known error doesn't cover it."]}, "run_times": {"this_property": ["r²SCAN single point with electric field gradients (16 atoms, 768 k-points, spin-polarised): 92 s on 16 vCPUs (Intel Xeon).", "r²SCAN single point with electric field gradients on a coarser k-mesh as a check (16 atoms, 392 k-points, spin-polarised): 1.8 min on 4 vCPUs (Intel Xeon).", "r²SCAN single point (16 atoms, 864 k-points, spin-polarised): 88 s on 16 vCPUs (AMD EPYC).", "Together these used 55 vCPU-minutes."]}}